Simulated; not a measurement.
{"formula": "NbSeS", "space_group": "P6_3mc", "property": "a calculation that gave no result", "of": {"calculation": "magnetocrystalline anisotropy", "settings": {"functional": "r2SCAN", "self-consistent": false}}, "method": {"name": "magnetocrystalline anisotropy, for the crystal as relaxed in r²SCAN+rVV10", "program": "dft"}, "notes": ["The remaining notes are on the crystal's structure and ground state.", "r²SCAN+rVV10 can choose the wrong magnetic order, or give one to a crystal that really has none."], "caution": "The crystal's structure or ground state is in some doubt; see the notes after the results.", "structure": {"cell": {"a": 3.404, "c": 12.483}, "sites": [["Nb", "2a", 0, 0, 0], ["Se", "2b", "1/3", "2/3", 0.1375], ["S", "2b", "1/3", "2/3", 0.8793]], "relaxed_in": "r²SCAN+rVV10", "starting_structure": "a calculated one from the Open Quantum Materials Database"}, "ground_state": {"method": "r²SCAN+rVV10", "program": "dft", "energy_above_hull_meV_per_atom": 10, "magnetic_order": "antiferromagnetic"}, "notes_on_the_results": {"notes": ["The anisotropy is not settled, since the spins' response to spin–orbit coupling could not be solved in second variation. Self-consistent runs, which don't need that response, weren't made.", "The remaining notes are on the crystal's structure and ground state.", "In its magnetic order, a distortion shifts atoms by up to 0.02 Å, which is averaged out in the structure that is given.", "Calculated moments can open a gap as narrow as this crystal's in one that is really a metal, as r²SCAN's do in TaSe₂, though a real gap may also be wider."]}, "run_times": {"this_calculation": ["r²SCAN single point with force-theorem magnetic anisotropy, stopped by an error (24 atoms, 32 k-points, spin-polarised): 2.9 min on 16 vCPUs (Intel Xeon).", "r²SCAN single point (24 atoms, 32 k-points, spin-polarised): 2.8 min on 4 vCPUs (Intel Xeon).", "pymatgen, Ewald sums of magnetic dipoles: 1 s on 4 vCPUs (AMD EPYC).", "Together these used 58 vCPU-minutes."]}}